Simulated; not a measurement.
{"series": "Guests put into the same voids of amorphous Ru₅₀Ti₅₀, in which only the guest changes", "guest": "Li", "host": "amorphous Ru₅₀Ti₅₀", "what": "One extra Li atom, put in turn into each cell's roomiest void and the roomiest that lies 4.5 Å or more from that, and the lowest way that was found out of the place in which it comes to rest. That can be the site of a host atom, which it has pushed away. These are single hops, often uphill or with neighbours moving too, and not a path across the film.", "method": "Plane-wave PAW DFT in our DFT code, in neutral cells at the host's own lattice, with a Gaussian smearing of 0.1 eV and no vibrational terms. r²SCAN relaxed the atoms to about 0.025 eV/Å, and ran climbing-image elastic bands to 0.06, at the one k-point (¼, ¼, ¼) and without the program's default test that a top has only one unstable direction. Its energies are single points with a search for lower electronic states, on a shifted 2×2×2 mesh, with a smooth cutoff centred on 510 eV, and are extrapolated to no smearing. PBEsol and RPBE have the same structures, scaled to the host's volume in that functional, with no relaxation or search of their own, so a very low barrier can come out negative. They start from r²SCAN's state, or for a foreign guest from V to Ni afresh, with a moment on it.", "search": "The learned potential PET-MAD-S 1.6 let the guest fall, up to six times, to any lower state that it found within 2 Å or behind a barrier under 0.3 eV. It then pulled it in up to 16 directions until it rested in a well 2 Å or more away, and relaxed up to six of those paths. r²SCAN ran up to four of the lowest. From r²SCAN's start, another learned potential then made bands to up to 32 points around the guest, and r²SCAN ran up to three of the lowest. Where r²SCAN met a lower start, both searches proposed again from there, for up to six rounds in all. r²SCAN's lowest band from the last start that moves the guest 1.8 Å or more is given, with any that ends in a well preferred.", "definitions": "The solution energy is the cell's with the guest, less the host's and that of an atom of the guest's element. Where the host relaxed to a lower state once the guest was taken out, that state is the reference (host_settled_by_eV). The barrier is the path's top over its start, and the top over the element is the sum of those two. Any settling of the glass along the path counts in its top and end. An element's reference is its crystal, relaxed in each functional: body-centred cubic Li. A rate is (kT/h) exp(−barrier/kT), with that prefactor assumed, for a guest that is already at the start. It ignores the hop back, and so is no rate of diffusion. Neighbours lie within 0.45 Å of the sum of the two covalent radii. Charges and volumes are Bader's, and are null where the program warned of unstable basins at or beside the guest, and for Be, whose charges proved erratic. Moments are Hirshfeld's, and in a host that is otherwise no magnet a small one on the cell alone may be an artefact. atoms_near lists those within 3.6 Å of the guest, by their x, y and z from it in Å. band is at the one k-point, and gives each image's distance of the guest from its start in Å, and its energy in eV. Of the other bands, an unfinished one was usually stopped as too high, so its top is no saddle, and one to no well ends under 0.05 eV below its top. band's_warnings are the program's own codes. estimated_change_at_a_relaxed_volume_eV comes from the pressures and the bulk modulus, and isn't included in any value.", "lab_check": "This missed its check. In 16 scored cases in glasses of metals alone, the main method's mean barrier was on average 48% from the measured activation energy of diffusion (Hahn et al., 1987; Dörner and Mehrer, 1991; Sharma et al., 1994; Faupel et al., 2003; Rigoni et al., 2024), and too low in all, where our mark was 20%. So these single hops' barriers and rates shouldn't be taken for those of long-range diffusion. Changes between guests in one glass were off by a mean of 0.18 eV, or 65% of their measured size, and 8 of the 8 over 0.3 eV had the right sign. Ag's mean barrier in CuZr was 32% over a doubtful measurement that we had set aside beforehand. No solution energy was checked.", "known_errors": "Sites differ, so in nitrides and carbides a case's mean solution energy has a standard error of about 0.24 eV (34% of its typical size), and its mean barrier one of 0.23 eV (18%). In other hosts those are 0.16 eV (26%) and 0.18 eV (16%). A missed path leaves a barrier too high, and a missed site leaves a solution energy too high and usually its barrier too low. A settling of the glass that no run exposed counts as binding, and leaves a solution energy too low. The later rounds of the search lowered the first round's top by over 0.1 eV in 161 of 791 voids. In 5% of hops the motion across the top is chiefly the host's, so the barrier of the guest's own step may differ. In 15 cases, a search twice as hard from another seed moved 90 solution energies by a mean of 0.24 eV (31% of their mean size): 22 down and 14 up by over 0.1 eV, and at worst by 2.0. It moved 88 barriers by a mean of 0.29 eV (22% of their mean size): 22 down and 24 up by over 0.1 eV, and at worst by 2.5. It moved those 15 cases' mean barriers by a mean of 0.16 eV (12% of their mean size). Going from the one k-point to the mesh moved 1309 barriers of voids and vacancies by a mean of 0.05 eV (5% of their mean size), and a 3×3×3 mesh then moved 16 voids' barriers by a mean of 0.02 eV (1% of their mean size). VASP's r²SCAN, on the same structures, differed from 23 barriers by a mean of 0.005 eV (0.5% of their mean size). The test of a top's order left 13 voids' barriers unchanged, 12 of them in metallic glasses. Three more, in trial cells of nitrides, gave no comparison, as the repeat found a lower start. No larger cell was tried.", "the_host": {"cells": "3 periodic cells with no surface, chosen from four or five for a low energy and no strong Bragg peak, though so small a cell can be partly ordered or demixed. Learned potentials quenched them from the melt (NEP89, under 1 GPa, at about 100 K/ps; PET-MAD-S 1.6 at about 100 and 2000 K/ps). The learned PET-MAD-S 1.6 annealed each briefly and kept whichever of 510 or more local disturbances, swaps of unlike atoms among them, lowered it, and r²SCAN relaxed it to about zero stress. Such a glass can still settle further, and a deposited film can be more porous, less pure or crystalline.", "atoms_in_a_cell": {"Ru": 50, "Ti": 50}, "in_r²SCAN_without_spin": {"density_g_cm3": 8.17, "one_cell's_rough_bulk_modulus_GPa": 200, "states_at_the_Fermi_level_per_eV_and_atom": 0.7, "mean_Bader_charges_e": {"Ru": -1.29, "Ti": 1.29}}}, "over_the_voids": {"top_over_the_element_eV": {"count": 6, "mean": {"r²SCAN": 1.4, "PBEsol": 1.37, "RPBE": 1.31}, "r²SCAN's_range": [0.33, 2.32], "r²SCAN's_standard_error": 0.3, "methods'_agreement_beyond_0.05_eV": {"on_each_member's_sign": {"agree": 6, "disagree": 0}, "on_each_pair's_order": {"agree": 15, "disagree": 0}}}}, "voids": [{"cell": 1, "top_over_the_element_eV": {"r²SCAN": 2.01, "PBEsol": 1.92, "RPBE": 1.89}, "barrier_in_VASP_on_the_same_structures_eV": {"r²SCAN": 1.02}, "in_r²SCAN": {"start's_distance_from_the_void_Å": 0.3, "at_the_start": {"neighbours": {"Ru": {"count": 6, "shortest_Å": 2.44, "mean_Å": 2.68}, "Ti": {"count": 5, "shortest_Å": 2.36, "mean_Å": 2.61}}, "charge_e": 0.8, "volume_Å³": 2.7, "moment_μB": 0.0, "atoms_near": "Ti -1.03 2.04 -0.56; Ti 0.78 0.48 2.20; Ru 2.32 -0.76 -0.01; Ti 0.88 -0.56 -2.27; Ru 0.10 -2.44 -0.53; Ru -1.87 -0.67 -1.54; Ti -1.83 -1.45 1.09; Ru -1.50 1.30 1.95; Ru 1.28 1.81 -1.74; Ru 1.00 2.73 0.84; Ti 0.98 -2.37 1.95; Ti 3.17 1.56 0.11; Ti -3.51 0.72 0.09"}, "host_atoms_displaced_over_1_Å_at_the_start": {}, "rise_in_the_cell's_pressure_on_insertion_GPa": 1.06, "estimated_change_at_a_relaxed_volume_eV": {"solution_energy": -0.02, "barrier": -0.03}, "at_the_top": {"neighbours": {"Ru": {"count": 3, "shortest_Å": 2.27, "mean_Å": 2.64}, "Ti": {"count": 6, "shortest_Å": 2.17, "mean_Å": 2.64}}, "charge_e": 0.79, "volume_Å³": 2.9, "moment_μB": 0.0, "atoms_near": "Ti -0.45 -2.11 -0.28; Ru -0.14 2.18 0.59; Ti 2.18 0.74 0.59; Ti -2.15 0.91 -1.17; Ti -1.53 -0.19 2.20; Ti 0.52 1.87 -1.87; Ru -0.41 -0.51 -2.65; Ru 0.74 -1.47 2.43; Ru 1.55 -2.29 -1.74; Ru -3.15 -0.89 0.37; Ti 2.36 -2.22 0.74; Ru -2.73 1.67 1.38"}, "moving_most_across_the_top": "the guest", "at_the_end": {"neighbours": {"Ru": {"count": 5, "shortest_Å": 2.44, "mean_Å": 2.71}, "Ti": {"count": 6, "shortest_Å": 2.36, "mean_Å": 2.67}}, "charge_e": 0.8, "volume_Å³": 2.8, "moment_μB": 0.0}, "jump_Å": 4.42, "neighbours_left_behind": 9, "other_atoms_that_moved_over_1_Å": [], "band": [[0.0, 0.0], [0.5, 0.24], [1.1, 0.71], [1.9, 1.1], [2.5, 0.97], [2.9, 0.82], [3.4, 0.66], [3.9, 0.59], [4.4, 0.52]], "other_bands'_tops_eV": ["1.10", "1.42 (unfinished)", "1.62 (unfinished)", "1.62 (unfinished)", "1.69 (unfinished)"], "moved_with_spin": false, "rise_in_the_cell's_pressure_from_start_to_top_GPa": 0.45}}, {"cell": 1, "took_the_site_of_a_host_atom": "Ti", "top_over_the_element_eV": {"r²SCAN": 2.32, "PBEsol": 2.29, "RPBE": 2.14}, "in_r²SCAN": {"start's_distance_from_the_void_Å": 1.6, "at_the_start": {"neighbours": {"Ru": {"count": 4, "shortest_Å": 2.36, "mean_Å": 2.57}, "Ti": {"count": 5, "shortest_Å": 2.36, "mean_Å": 2.7}}, "charge_e": 0.81, "volume_Å³": 2.9, "moment_μB": 0.0}, "host_atoms_displaced_over_1_Å_at_the_start": {"Ru": 1, "Ti": 1}, "rise_in_the_cell's_pressure_on_insertion_GPa": 1.9, "estimated_change_at_a_relaxed_volume_eV": {"solution_energy": -0.08, "barrier": 0.02}, "at_the_top": {"neighbours": {"Ru": {"count": 4, "shortest_Å": 2.31, "mean_Å": 2.68}, "Ti": {"count": 5, "shortest_Å": 2.31, "mean_Å": 2.5}}, "charge_e": 0.79, "volume_Å³": 2.8, "moment_μB": 0.0}, "moving_most_across_the_top": "the guest", "at_the_end": {"neighbours": {"Ru": {"count": 5, "shortest_Å": 2.19, "mean_Å": 2.55}, "Ti": {"count": 5, "shortest_Å": 2.18, "mean_Å": 2.54}}, "charge_e": 0.78, "volume_Å³": 2.5, "moment_μB": 0.0}, "jump_Å": 2.04, "neighbours_left_behind": 3, "other_atoms_that_moved_over_1_Å": ["Ti 1.5", "Ru 1.1"], "band": [[0.0, 0.0], [0.6, 0.14], [1.4, 0.36], [1.7, 0.21], [1.9, 0.24], [2.0, 0.29], [2.0, 0.16]], "band's_warnings": ["neb_end_point"], "other_bands'_tops_eV": ["0.36", "0.38", "0.43", "0.50 (unfinished)", "0.51 (unfinished)"], "moved_with_spin": false, "rise_in_the_cell's_pressure_from_start_to_top_GPa": -0.2}}, {"cell": 2, "in_r²SCAN": {"start's_distance_from_the_void_Å": 1.1, "at_the_start": {"neighbours": {"Ru": {"count": 6, "shortest_Å": 2.45, "mean_Å": 2.63}, "Ti": {"count": 5, "shortest_Å": 2.59, "mean_Å": 2.89}}, "charge_e": 0.82, "volume_Å³": 3.0, "moment_μB": 0.0, "atoms_near": "Ru -1.84 1.42 0.79; Ru 1.53 -0.02 -1.98; Ru 2.21 1.25 0.08; Ti 0.46 -2.37 -0.96; Ti -1.16 -0.65 2.26; Ru -0.38 2.01 -1.65; Ru 0.85 1.10 2.46; Ru -0.99 -0.92 -2.50; Ti 0.29 2.84 0.70; Ti -2.74 -1.41 -0.01; Ti 1.54 -1.78 2.15; Ti -2.76 1.05 -1.96; Ti 3.39 -1.08 -0.13"}, "host_atoms_displaced_over_1_Å_at_the_start": {"Ru": 1}, "rise_in_the_cell's_pressure_on_insertion_GPa": 1.1, "estimated_change_at_a_relaxed_volume_eV": {"solution_energy": -0.03, "barrier": -0.05}, "at_the_top": {"neighbours": {"Ru": {"count": 4, "shortest_Å": 2.37, "mean_Å": 2.73}, "Ti": {"count": 4, "shortest_Å": 2.48, "mean_Å": 2.64}}, "charge_e": 0.81, "volume_Å³": 3.2, "moment_μB": 0.0, "atoms_near": "Ru 0.45 0.04 -2.32; Ti -2.41 0.08 0.58; Ti 1.94 -1.48 -0.49; Ru -0.30 2.24 1.18; Ti 0.31 0.27 2.64; Ru -2.19 -0.69 -1.71; Ti -1.42 1.96 -1.61; Ru 2.75 0.93 -1.21; Ru 0.86 2.88 -1.31; Ti -0.54 -2.45 -2.29; Ti -1.66 -3.15 0.29"}, "moving_most_across_the_top": "the guest", "at_the_end": {"neighbours": {"Ru": {"count": 6, "shortest_Å": 2.56, "mean_Å": 2.7}, "Ti": {"count": 6, "shortest_Å": 2.52, "mean_Å": 2.92}}, "charge_e": 0.82, "volume_Å³": 3.0, "moment_μB": 0.0}, "jump_Å": 2.62, "neighbours_left_behind": 7, "other_atoms_that_moved_over_1_Å": ["Ti 2.2", "Ru 1.3"], "band": [[0.0, 0.0], [0.0, 0.17], [0.7, 1.03], [1.8, 1.54], [2.7, 1.27], [2.9, 1.17], [3.0, 1.25], [3.0, 1.53], [2.7, 1.14], [2.6, 0.99], [2.6, 0.92]], "other_bands'_tops_eV": ["1.54", "1.86 (unfinished)", "1.88 (unfinished)", "2.04 (unfinished)", "2.38 (unfinished)"], "moved_with_spin": false, "rise_in_the_cell's_pressure_from_start_to_top_GPa": 0.76}}, {"cell": 2, "top_over_the_element_eV": {"r²SCAN": 0.33, "PBEsol": 0.42, "RPBE": 0.42}, "in_r²SCAN": {"start's_distance_from_the_void_Å": 1.0, "at_the_start": {"neighbours": {"Ru": {"count": 4, "shortest_Å": 2.69, "mean_Å": 2.77}, "Ti": {"count": 7, "shortest_Å": 2.53, "mean_Å": 2.73}}, "charge_e": 0.81, "volume_Å³": 3.0, "moment_μB": 0.0, "atoms_near": "Ti 0.50 -1.88 -1.62; Ti 1.99 1.68 0.42; Ru -2.49 0.75 0.70; Ti -0.14 2.05 -1.75; Ru -0.44 2.63 0.43; Ti -1.74 -1.38 1.55; Ti 0.50 0.07 2.68; Ti -2.24 -0.44 -1.50; Ru 0.66 -2.55 0.92; Ru 2.44 0.16 -1.56; Ti 2.69 -1.30 0.67; Ru -1.73 -2.69 -0.65; Ru 0.13 0.08 -3.37"}, "host_atoms_displaced_over_1_Å_at_the_start": {"Ru": 2, "Ti": 1}, "rise_in_the_cell's_pressure_on_insertion_GPa": 1.68, "estimated_change_at_a_relaxed_volume_eV": {"solution_energy": -0.07, "barrier": 0.02}, "at_the_top": {"neighbours": {"Ru": {"count": 4, "shortest_Å": 2.53, "mean_Å": 2.8}, "Ti": {"count": 7, "shortest_Å": 2.58, "mean_Å": 2.83}}, "charge_e": 0.82, "volume_Å³": 3.1, "moment_μB": 0.0, "atoms_near": "Ru 0.77 -2.40 0.27; Ru -2.22 1.28 -0.21; Ti 0.36 -1.42 -2.12; Ti 0.29 0.61 2.60; Ti 1.79 2.10 -0.06; Ti -2.27 -0.43 1.52; Ti -0.07 1.76 -2.24; Ti 2.70 -0.94 0.17; Ru -1.83 -2.13 -1.01; Ru 2.28 0.53 -2.04; Ti -2.38 -0.11 -2.24; Ru 1.72 -1.38 2.55; Ru -0.74 -2.08 2.68; Ti -1.33 2.77 1.79; Ru 2.64 1.22 2.09"}, "moving_most_across_the_top": "Ru, 5.3 Å from the guest", "at_the_end": {"neighbours": {"Ru": {"count": 6, "shortest_Å": 2.32, "mean_Å": 2.48}, "Ti": {"count": 5, "shortest_Å": 2.59, "mean_Å": 2.85}}, "charge_e": 0.8, "volume_Å³": 2.6, "moment_μB": 0.0}, "jump_Å": 3.96, "neighbours_left_behind": 8, "other_atoms_that_moved_over_1_Å": ["Ru 2.3", "Ru 1.8", "Ti 1.4", "Ti 1.4", "Ru 1.3", "Ti 1.2", "Ru 1.2", "Ti 1.1", "Ru 1.0"], "band": [[0.0, 0.0], [0.3, 0.31], [0.7, 0.38], [0.7, 0.25], [0.4, -0.47], [0.2, -0.84], [1.0, -0.61], [2.5, -0.65], [3.6, -1.22], [4.0, -1.54], [4.0, -1.7]], "other_bands'_tops_eV": ["0.67", "1.34 (unfinished)", "1.42 (unfinished)", "1.65 (unfinished)", "1.78 (unfinished)"], "moved_with_spin": false, "rise_in_the_cell's_pressure_from_start_to_top_GPa": -0.26}}, {"cell": 3, "top_over_the_element_eV": {"r²SCAN": 0.77, "PBEsol": 0.75, "RPBE": 0.7}, "in_r²SCAN": {"start's_distance_from_the_void_Å": 1.4, "at_the_start": {"neighbours": {"Ru": {"count": 3, "shortest_Å": 2.43, "mean_Å": 2.74}, "Ti": {"count": 7, "shortest_Å": 2.56, "mean_Å": 2.88}}, "charge_e": 0.82, "volume_Å³": 3.3, "moment_μB": 0.0}, "host_atoms_displaced_over_1_Å_at_the_start": {"Ru": 1, "Ti": 4}, "rise_in_the_cell's_pressure_on_insertion_GPa": 1.04, "estimated_change_at_a_relaxed_volume_eV": {"solution_energy": -0.03, "barrier": -0.03}, "at_the_top": {"neighbours": {"Ru": {"count": 5, "shortest_Å": 2.52, "mean_Å": 2.77}, "Ti": {"count": 6, "shortest_Å": 2.43, "mean_Å": 2.73}}, "charge_e": 0.81, "volume_Å³": 3.0, "moment_μB": 0.0, "atoms_near": "Ti -2.40 0.32 0.14; Ru 2.08 1.42 -0.09; Ru 0.92 -0.37 -2.33; Ti 2.32 -1.16 -0.31; Ti 0.85 1.13 2.22; Ru -0.57 2.68 0.24; Ti -0.87 -2.47 -1.20; Ti -1.34 -1.55 2.03; Ru -1.70 -0.29 -2.39; Ti 0.39 2.08 -2.08; Ru -1.72 0.96 2.40; Ru 0.70 -3.01 1.47"}, "moving_most_across_the_top": "Ti, 2.9 Å from the guest", "at_the_end": {"neighbours": {"Ru": {"count": 5, "shortest_Å": 2.59, "mean_Å": 2.69}, "Ti": {"count": 7, "shortest_Å": 2.71, "mean_Å": 2.89}}, "charge_e": 0.83, "volume_Å³": 3.1, "moment_μB": 0.0}, "jump_Å": 2.07, "neighbours_left_behind": 3, "other_atoms_that_moved_over_1_Å": ["Ti 2.1", "Ti 1.6", "Ti 1.1", "Ru 1.1"], "band": [[0.0, 0.0], [0.3, 0.11], [0.6, 0.27], [1.1, 0.52], [1.5, 0.59], [1.8, 0.53], [1.9, 0.36], [2.0, 0.07], [2.0, 0.02], [2.1, -0.05]], "other_bands'_tops_eV": ["1.04 (unfinished)", "1.42 (unfinished)", "1.67 (unfinished)"], "moved_with_spin": false, "rise_in_the_cell's_pressure_from_start_to_top_GPa": 0.47}}, {"cell": 3, "top_over_the_element_eV": {"r²SCAN": 1.56, "PBEsol": 1.52, "RPBE": 1.47}, "host_settled_by_eV": {"r²SCAN": 0.29}, "in_r²SCAN": {"start's_distance_from_the_void_Å": 0.9, "at_the_start": {"neighbours": {"Ru": {"count": 5, "shortest_Å": 2.44, "mean_Å": 2.73}, "Ti": {"count": 6, "shortest_Å": 2.34, "mean_Å": 2.65}}, "charge_e": 0.8, "volume_Å³": 2.9, "moment_μB": 0.0, "atoms_near": "Ti 2.04 0.19 -1.12; Ru -2.17 1.05 0.37; Ti -2.07 -1.38 -0.34; Ti 0.23 1.50 2.10; Ti 0.63 -1.90 1.67; Ru 0.16 2.67 -0.26; Ru 1.33 -2.19 -0.85; Ti -1.48 1.33 -1.86; Ru -1.40 -0.95 2.28; Ru 2.68 -0.30 1.25; Ti 0.06 -1.25 -2.90; Ru 0.72 1.40 -2.80"}, "host_atoms_displaced_over_1_Å_at_the_start": {"Ti": 1}, "rise_in_the_cell's_pressure_on_insertion_GPa": 1.08, "estimated_change_at_a_relaxed_volume_eV": {"solution_energy": -0.02, "barrier": -0.01}, "at_the_top": {"neighbours": {"Ru": {"count": 4, "shortest_Å": 2.66, "mean_Å": 2.69}, "Ti": {"count": 4, "shortest_Å": 2.4, "mean_Å": 2.46}}, "charge_e": 0.8, "volume_Å³": 3.0, "moment_μB": 0.0, "atoms_near": "Ti -1.73 -0.97 1.35; Ti 0.84 -1.44 -1.78; Ti 2.27 0.86 0.58; Ti -0.83 2.34 -0.46; Ru -2.00 -0.99 -1.43; Ru -1.50 1.44 1.70; Ru 2.07 -1.68 0.47; Ru 1.38 1.81 -1.50; Ru -0.46 0.76 -3.12; Ti 1.18 -1.25 2.90; Ti -1.04 -3.18 -0.81; Ru -0.67 -3.15 1.44; Ru 0.77 3.26 1.12"}, "moving_most_across_the_top": "the guest", "at_the_end": {"neighbours": {"Ru": {"count": 4, "shortest_Å": 2.42, "mean_Å": 2.55}, "Ti": {"count": 5, "shortest_Å": 2.41, "mean_Å": 2.58}}, "charge_e": 0.8, "volume_Å³": 2.8, "moment_μB": 0.0}, "jump_Å": 2.38, "neighbours_left_behind": 6, "other_atoms_that_moved_over_1_Å": ["Ti 1.0"], "band": [[0.0, 0.0], [0.4, 0.14], [0.7, 0.25], [1.2, 0.51], [1.6, 0.67], [2.0, 0.58], [2.4, 0.53]], "other_bands'_tops_eV": ["0.67", "0.67", "0.87 (unfinished)", "1.07 (unfinished)", "1.16 (unfinished)"], "moved_with_spin": false, "rise_in_the_cell's_pressure_from_start_to_top_GPa": 0.25}}], "run_times": ["a search for paths on the learned potential PET-MAD-S 1.6 (101 atoms): 2,290 s on 16 vCPUs (Intel Xeon).", "r²SCAN relaxations and elastic bands in our DFT code, for a guest in a void, 12 runs (101 atoms): 36 to 156 s each on one H100.", "searches for saddles and their ends with a learned potential, and not DFT, 6 runs (101 atoms): 43 to 137 s each on one shared H100.", "searches for lower electronic states, and single points in r²SCAN, PBEsol and RPBE, in our DFT code, 8 runs (100 to 101 atoms): 37 to 130 s each on one H100.", "r²SCAN relaxation of an element's crystal in our DFT code (1 atoms): 8 s on 8 vCPUs (AMD EPYC).", "PBEsol relaxation of an element's crystal in our DFT code (1 atoms): 7 s on 8 vCPUs (AMD EPYC).", "RPBE relaxation of an element's crystal in our DFT code (1 atoms): 6 s on 8 vCPUs (AMD EPYC).", "searches for lower electronic states, and single points in r²SCAN, PBEsol and RPBE, in our DFT code, 2 runs (100 atoms): 41 to 43 s each on one H200."]}